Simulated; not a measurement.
{"formula": "C11H12FIN4O3", "space_group": "P1", "property": "refractive index and optical absorption", "method": {"name": "r²SCAN+rVV10 by independent particles, moved to HSE06's gap, without excitons, local fields, phonons or spin–orbit coupling", "program": "dft", "known_error": "In our tests on three crystals of molecules or rare-gas atoms the refractive index was 6 to 9% too high, partly because their relaxed cells are denser than the measured ones."}, "notes": ["The onsets rest on HSE06's gap, which is too narrow in such crystals, and leave out excitons, which lower a real edge and so take back much of that error, or reverse it. In our two tests, that gap lay 0.3 and 0.4 eV above the measured edge of absorption.", "The remaining notes are on the crystal's structure and ground state.", "In a crystal of molecules, the gap in r²SCAN+rVV10 was typically 35 to 45% narrower than by G₀W₀ in our tests."], "caution": "The crystal's structure or ground state is in some doubt; see the notes after the results.", "values": {"refractive_index_at_long_wavelengths": 1.78, "electronic_permittivity": 3.17, "refractive_index_at_589_nm": 1.83, "refractive_index_at_589_nm_by_polarisation": {"at 53° from a": 1.59, "at 25° from b": 1.9, "at 23° from c": 1.97}, "birefringence_at_long_wavelengths": 0.335, "birefringence_at_589_nm": 0.382, "abbe_number": 22, "onset_of_direct_absorption_at_1_per_μm_eV": 4.02, "onset_above_band_gap_eV": 0.16, "onset_of_direct_absorption_at_10_per_μm_eV": 4.06, "direct_absorption_at_589_nm_per_μm": 0, "efficiency_of_an_ideal_solar_cell_0.5_μm_thick_by_direct_absorption_percent": 0.0}, "structure": {"cell": {"a": 5.455, "b": 6.798, "c": 9.003, "alpha": 84.39, "beta": 78.59, "gamma": 71.98}, "sites": [["C", "1a", 0, 0, 0], ["C", "1a", -0.0152, 0.4977, 0.3214], ["C", "1a", 0.1959, 0.1859, 0.4355], ["C", "1a", 0.1766, -0.0324, 0.4388], ["C", "1a", 0.6188, 0.5686, 0.0165], ["C", "1a", 0.6928, 0.469, 0.147], ["C", "1a", 0.716, 0.744, 0.9891], ["C", "1a", 0.7482, 0.8888, 0.8693], ["C", "1a", 0.8465, 0.7431, 0.1088], ["C", "1a", 0.8254, 0.4928, 0.4798], ["C", "1a", 1.0072, 0.322, 0.5636], ["H", "1a", 0.1124, 0.1062, 0.0026], ["H", "1a", 0.2876, 0.4354, 0.5844], ["H", "1a", 0.1118, 0.5962, 0.3183], ["H", "1a", 0.2218, 0.8905, 0.5474], ["H", "1a", 0.3227, 0.8818, 0.3468], ["H", "1a", 0.3983, 0.1763, 0.4426], ["H", "1a", 0.5181, 0.8222, 0.7419], ["H", "1a", 0.6633, 0.3289, 0.2032], ["H", "1a", 0.6966, 0.9851, 0.6516], ["H", "1a", 0.8975, 0.2363, 0.6446], ["H", "1a", 0.9293, -0.0467, 0.3165], ["H", "1a", 0.7596, 0.6406, 0.5343], ["O", "1a", 0.1368, 0.4085, 0.6494], ["O", "1a", 0.1337, 0.2883, 0.2942], ["O", "1a", 0.9228, 0.966, 0.4259], ["N", "1a", -0.0248, 0.877, 0.1238], ["N", "1a", 0.6314, 0.9125, 0.7478], ["N", "1a", 0.8313, 0.576, 0.2044], ["N", "1a", 0.9027, 0.0079, 0.8744], ["I", "1a", 0.4084, 0.4717, 0.886], ["F", "1a", 0.6023, 0.4358, 0.4684]], "relaxed_in": "r²SCAN+rVV10", "starting_structure": "a measured one from the Crystallography Open Database"}, "ground_state": {"method": "r²SCAN+rVV10", "program": "dft", "energy_above_hull_meV_per_atom": 299, "magnetic_order": "none"}, "notes_on_the_results": {"notes": ["Every transition is moved up by 0.74 eV, which makes the least direct gap 4.02 eV, as in HSE06. The band gap in HSE06 is 3.86 eV, and without phonons nothing is absorbed between the two.", "The transition across r²SCAN+rVV10's least direct gap, at Γ, is allowed: its Kane energy 2|p|²/m is 1.17 eV, as a mean over polarisations.", "Some polarisation reaches 1 per μm at 4.02 eV, and at 4.78 eV all of them do, a spread of 0.76 eV. The first polarisation lies at 45° from c and the last at 54° from a, 75° apart.", "Up to 11 eV, the mean ε₂, smoothed by 0.1 eV, has 5 peaks, of which the lowest in energy and the most prominent are 1.8 at 4.2 eV, 1.9 at 5.0 eV, 2.5 at 7.4 eV and 3.3 at 9.3 eV.", "Local fields, which are strong in a molecule or a molecular ion, would lower the index most along its bonds, and can halve the birefringence, though they hardly changed a carbonate's. If p, d or f levels of I form a band edge, spin–orbit coupling mixes them, which can shrink the spread between polarisations.", "The remaining notes are on the crystal's structure and ground state.", "The crystal's relaxation moved far from the starting structure.", "Its volume ends 6% smaller than in the measured structure from which it began. The calculation leaves out thermal and zero-point expansion."]}, "run_times": {"this_property": ["HSE06 single point with band energies (32 atoms, 18 k-points, bands at 6 k-points): 21 s on 16 vCPUs (AMD EPYC).", "r²SCAN+rVV10 single point with independent-particle optics (32 atoms, 60 k-points, 136 bands, k·p interpolation between the k-points): 36 s on 16 vCPUs (Intel Xeon).", "r²SCAN+rVV10 single point with independent-particle optics (32 atoms, 60 k-points, 1 k-point for the optics, 45 empty bands): 31 s on 16 vCPUs (Intel Xeon).", "Together these used 23 vCPU-minutes."]}}